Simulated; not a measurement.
{"formula": "La3Ga4Ge4", "space_group": "Immm", "property": "orbital make-up of the electronic states", "method": {"name": "r²SCAN, with Löwdin's projections of the states", "program": "our DFT code", "known_error": "In our tests on 61 crystals, our DFT code and VASP agreed within 0.05 eV on a centre and 1 point on a share nine times in ten, but another choice of orbitals often changes a share by 10 to 60% of itself, and typically moves a centre by 0.1 eV, or by 0.3 for an early metal's d and 0.7 for a metal's p."}, "notes": ["Our DFT code projects the states on free atoms' orbitals, made orthogonal by Löwdin's method, and our own script averages over energy, so counts and shares are approximate.", "A shell's centre is the mean energy of the middle 80% of its filled states, over all its element's atoms, and its marks are the means around their 10% and 90% points. Its count includes its share of the bonds, so a formally empty shell has one too.", "Energies are from the Fermi level, and states are counted down to −12 eV, or −17 for La 5d, Ga 4s, Ga 4p, Ge 4s and Ge 4p. A shell may have gaps between its marks, so its centre is a mean and needn't be a level. Weight in a distant band can pull a mark far out, and the centre too.", "Densities of states are of both spins, and are converged to about 5%, except beside narrow peaks and in dips. Those at the Fermi level are averaged over about 0.1 eV, so beside a steep edge they take in its tail.", "The rest of the states lies in shells that aren't named, such as most elements' outer s, or in no orbital, as between the atoms. Most metals' empty p shells aren't projected on, so their neighbours' counts and shares take in part of that weight.", "The d shell of La is wide enough to take in part of the neighbours' states, so its weight in the filled states and at the Fermi level can be too high.", "The f shell of La is empty in the free atom, so its count is mixed in from other states, and its weight in the filled states and at the Fermi level depends much on the projection."], "caution": "The crystal's structure or ground state is in some doubt; see the notes after the results.", "values": {"filled_shells": {"La 5d": {"electrons_per_atom": 2.1, "centre_eV": -2.33, "lower_mark_eV": -7.9, "upper_mark_eV": -0.4}, "La 4f": {"electrons_per_atom": 0.2, "centre_eV": -1.49, "lower_mark_eV": -5.2, "upper_mark_eV": -0.1}, "Ga 4s": {"electrons_per_atom": 1.1, "centre_eV": -6.58, "lower_mark_eV": -10.7, "upper_mark_eV": -1.3}, "Ga 4p": {"electrons_per_atom": 2.0, "centre_eV": -3.91, "lower_mark_eV": -9.9, "upper_mark_eV": -0.8}, "Ge 4s": {"electrons_per_atom": 1.3, "centre_eV": -8.89, "lower_mark_eV": -11.0, "upper_mark_eV": -2.8}, "Ge 4p": {"electrons_per_atom": 2.7, "centre_eV": -3.55, "lower_mark_eV": -7.4, "upper_mark_eV": -1.2}}, "states_at_the_fermi_level_per_eV_per_atom": 0.44, "mean_states_per_eV_per_atom_in_ranges_from_the_fermi_level": {"−1.5 to 0 eV": 0.44, "−0.3 to 0 eV": 0.46, "0 to 0.3 eV": 0.4, "0 to 1.5 eV": 0.65}, "shares_at_the_fermi_level_percent": {"La 5d": 36, "Ga 4p": 18, "Ge 4p": 16, "Ge 4s": 9, "Ga 4s": 9, "La 4f": 8, "the rest": 5}, "states_at_the_fermi_level_per_eV_per_atom_of_its_element": {"La 5d": 0.57, "La 4f": 0.13, "Ga 4s": 0.11, "Ga 4p": 0.21, "Ge 4s": 0.11, "Ge 4p": 0.19}}, "structure": {"cell": {"a": 4.186, "b": 4.469, "c": 26.609}, "sites": [["La", "2a", 0, 0, 0], ["La", "4j", 0.5, 0, 0.1434], ["Ga", "4i", 0, 0, 0.2475], ["Ga", "4j", 0.5, 0, 0.4036], ["Ge", "4i", 0, 0, 0.4523], ["Ge", "4j", 0.5, 0, 0.3083]], "relaxed_in": "r²SCAN", "starting_structure": "a calculated one from the Alexandria database"}, "ground_state": {"method": "r²SCAN", "program": "our DFT code", "energy_above_hull_meV_per_atom": 111, "magnetic_order": "none"}, "notes_on_the_results": {"notes": ["Within 1.5 eV of the Fermi level the density of states, per eV and atom and averaged over about 0.1 eV, is highest (1.14) at the upper end of that range. Within 1.5 eV of the Fermi level it is lowest (0.32) at the lower end of that range.", "The remaining notes are on the crystal's structure and ground state.", "Another structure of this formula, one from Alexandria in space group P2/m, lies 100 meV per atom below the crystal."]}, "run_times": {"this_property": ["Our DFT code, r²SCAN single point with density of states (11 atoms, 9×9×9 k-mesh, 16×16×16 k-mesh for the density of states): 83 s on 16 vCPUs (Intel Xeon)."]}}